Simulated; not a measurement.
{"formula": "NbI5", "space_group": "P-1", "property": "relaxed structure and ground state", "method": {"name": "r²SCAN+rVV10", "program": "dft", "spin_orbit_shift_from": {"band gap": "r²SCAN+rVV10+SOC", "formation energy": "r²SCAN+rVV10+SOC"}, "in_general": "The crystal is relaxed with density functional theory in a plane-wave PAW code, using r²SCAN+rVV10, with spin. That is r²SCAN, a meta-GGA functional, with the nonlocal rVV10 term for dispersion forces. DFT starts from a learned potential's guess (PET-MAD or PET-OMat) where that lies near the starting structure, and from the starting structure too where the guess goes far. A few collinear magnetic orders are tried wherever a moment survives, and the relaxation keeps the starting symmetry unless such an order lowers it. All this is at 0 K, for perfectly ordered crystals, without zero-point energy, spin–orbit coupling or a Hubbard U."}, "structure": {"cell": {"a": 7.031, "b": 7.623, "c": 10.353, "alpha": 108.98, "beta": 90.95, "gamma": 116.28}, "sites": [["Nb", "2i", 0.1069, 0.2231, 0.2236], ["I", "2i", 0.0759, 0.8129, 0.558], ["I", "2i", 0.1272, 0.6113, 0.85], ["I", "2i", 0.2479, 0.1897, 0.9542], ["I", "2i", 0.3167, 0.0052, 0.2507], ["I", "2i", 0.4606, 0.592, 0.3369]], "relaxed_in": "r²SCAN+rVV10", "starting_structure": "a measured one from the Crystallography Open Database", "before_relaxation": {"space_group": "P-1", "cell": {"a": 6.977, "b": 7.591, "c": 10.322, "alpha": 109.07, "beta": 90.93, "gamma": 116.17}, "sites": [["Nb", "2i", 0.1066, 0.2243, 0.2242], ["I", "2i", 0.0781, 0.8134, 0.5585], ["I", "2i", 0.1271, 0.6116, 0.8508], ["I", "2i", 0.2483, 0.1893, 0.9545], ["I", "2i", 0.3154, 0.0051, 0.2512], ["I", "2i", 0.4618, 0.5921, 0.3364]]}}, "values": {"volume_Å3_per_atom": 38.5, "density_g_per_cm3": 5.23, "formation_energy_eV_per_atom": -0.526, "cohesive_energy_eV_per_atom": 2.87, "band_gap_eV": 0.87, "least_direct_gap_eV": 0.98, "formation_energy_with_spin_orbit_eV_per_atom": -0.518, "band_gap_with_spin_orbit_eV": 0.59, "magnetic_order": "none"}, "measured": ["Measured at an unlisted temperature: a = 6.977 Å, b = 7.591 Å, c = 10.322 Å, α = 109.07°, β = 90.93° and γ = 116.17° (Zeitschrift für Naturforschung B 35, 12, 1980; COD 7221145). The relaxed volume is 1.4% larger. In the measured cell, the relaxed fractional coordinates put every atom within 0.02 Å of its measured place."], "notes_on_the_results": {"notes": ["Relaxed NbI₅: space group P-1, 12 atoms in the primitive cell, 38.50 Å³ per atom, 5.23 g/cm³", "Neighbours: Nb has 6 I at 2.65 to 2.95 Å [NbI₆ octahedron, uneven bonds, angles 80 to 102°]. I1 has 1 Nb at 2.65 Å. I2 has 1 Nb at 2.70 Å. I3 has 2 Nb at 2.94 and 2.95 Å (100° apart). I4 has 1 Nb at 2.73 Å. I5 has 1 Nb at 2.65 Å.", "The strongest bonds, judged by their lengths, form separate Nb₂I₁₀ groups, and the shortest contact between those is I–I at 3.95 Å.", "Formation energy: −0.526 eV per atom, from bcc Nb (space group Im-3m) and solid I₂ (space group Cmce).", "Magnetism: no moments survive from a start with parallel spins.", "Band gap (r²SCAN+rVV10): 0.87 eV, indirect, from Γ to a point near k = (0.33, 0.14, −0.34). The least direct gap is 0.98 eV, at a point near k = (0.04, −0.02, 0.06). Here k is in the reciprocal axes of the conventional cell.", "Band gap in r²SCAN+rVV10, with spin–orbit coupling: 0.59 eV, against 0.87 eV without it. With it the least direct gap is 0.71 eV.", "In r²SCAN+rVV10 the coupling raises the formation energy by 0.008 eV per atom, to −0.518."]}, "run_times": {"this_calculation": ["r²SCAN+rVV10 single point, 2 runs (12 atoms): 9 s (24 k-points, spin-polarised) and 34 s (96 k-points) on 16 vCPUs (Intel Xeon).", "r²SCAN+rVV10 single point (12 atoms, 32 k-points): 13 s on 4 vCPUs (AMD EPYC).", "r²SCAN+rVV10 relaxation, 3 runs (12 atoms): from 11 s (24 k-points, 7 steps) to 14 s (48 k-points, 5 steps) on 16 vCPUs, summing to 36 s.", "r²SCAN+rVV10 single point with band energies, 3 runs (12 atoms, 60 k-points): from 11 s (bands at 15 k-points) to 24 s (bands at 190 k-points) on 16 vCPUs, summing to 49 s.", "r²SCAN+rVV10+SOC single point with band energies, 2 runs (12 atoms, 32 k-points): 24 s (with a search for the band edges over many further k-points) and 25 s (bands at 15 k-points) on 16 vCPUs.", "Together these used 48 vCPU-minutes."]}}